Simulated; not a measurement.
{"formula": "C11H13N5O4", "space_group": "P2_1", "property": "relaxed structure and formation energy", "method": {"name": "r²SCAN+rVV10", "program": "dft", "known_error": "On molecular and organic crystals with hydrogen in our tests, none with a Hubbard U, it put 14 formation energies 0.1 eV per atom below their measured enthalpies, and made volumes 5% too small, on average. Its competing phases and elements may have used any of our builds. Put on one zero, their energies agreed within 0.13 meV per atom in nine of ten, but about one magnetic run in fifty ended in another state."}, "notes": ["The hull is built from a list of measured and predicted phases of these elements, in the same method. Most of those were relaxed by a learned potential and then loosely by DFT, which in a few left the potential's cell as it was.", "The formation energy leaves out zero-point energy, which matters with so much hydrogen, and in our tests those of compounds rich in N–H bonds lay 0.06 to 0.19 eV per atom below their measured enthalpies.", "The cohesive energy is relative to free atoms, and not to free molecules.", "An organic compound can lie far above the hull and still keep, since its bonds change only over high barriers.", "The groups are judged by their atoms' distances, and leave out bonds to metals.", "A label such as C1 counts that element's sites, in the structure's order.", "The formation energy is relative to graphite, H₂ molecules, O₂ molecules and N₂ molecules.", "Our list of phases has no other structure of this formula, so none was compared.", "In a crystal of molecules, the gap in r²SCAN+rVV10 was typically 35 to 45% narrower than by G₀W₀ in our tests."], "values": {"formation_energy_eV_per_atom": -0.242, "energy_above_hull_meV_per_atom": 263, "cohesive_energy_eV_per_atom": 4.8, "band_gap_eV": 3.75, "gap_is_direct": false, "least_direct_gap_eV": 3.83, "density_g_per_cm3": 1.6, "volume_Å3_per_atom": 8.77, "magnetic_order": "none", "covalent_groups_of_non_metals_per_formula_unit": {"C11H13N5O4": 1}, "dimensions_of_bonding": 0, "is_polar": true, "nearest_neighbours_Å": {"H–O": 1.0, "H–N": 1.02, "C–H": 1.08, "C–N": 1.31, "C–O": 1.4}, "neighbours": {"C1, C5 and C8": "1 H at 1.09 to 1.10 Å, 1 O at 1.40 to 1.45 Å and 2 C at 1.51 to 1.54 Å", "C2 and C6": "2 H at 1.09 to 1.10 Å (108 to 113° apart), 1 O at 1.42 to 1.46 Å and 1 C at 1.51 to 1.53 Å (O–C–C 90 to 111°)", "C3 and C11": "1 H at 1.08 Å and 2 N at 1.31 to 1.38 Å (N–C–N 114 to 129°)", "C4": "1 O at 1.42 Å, 1 N at 1.43 Å and 2 C at 1.53 Å", "C7": "1 N at 1.38 Å and 2 C at 1.39 and 1.41 Å", "C9 and C10": "2 N at 1.33 to 1.38 Å and 1 C at 1.39 to 1.41 Å", "H1, H2, H3, H4, H5, H8, H9, H11 and H12": "1 C at 1.08 to 1.10 Å", "H6 and H13": "1 N at 1.02 Å, facing 1 O at 1.87 to 1.97 Å (N–H···O 166 to 167°)", "H7": "1 O at 1.00 Å, facing 1 N at 1.72 Å (O–H···N 174°)", "H10": "1 O at 1.00 Å, facing 1 O at 1.63 Å (O–H···O 160°)", "O1 and O2": "2 C at 1.42 to 1.46 Å (92 to 108° apart)", "O3 and O4": "1 H at 1.00 Å and 1 C at 1.40 to 1.42 Å", "N1, N4 and N5": "2 C at 1.31 to 1.38 Å (104 to 119° apart)", "N2": "3 C (2 at 1.38 and 1 at 1.43 Å)", "N3": "2 H at 1.02 Å (119° apart) and 1 C at 1.33 Å"}, "lowest_mixture_of_other_formulas": [{"formula": "NH4CH2O2N", "space_group": "Ibam", "share_of_atoms": 0.667, "formation_energy_eV_per_atom": -0.731, "structure_is_from": "the Materials Project"}, {"formula": "C", "share_of_atoms": 0.258}, {"formula": "C3H6N6", "space_group": "P2_1/c", "share_of_atoms": 0.076, "formation_energy_eV_per_atom": -0.23}], "energy_above_that_mixture_meV_per_atom": 263}, "structure": {"cell": {"a": 5.221, "b": 9.873, "c": 11.248, "beta": 93.48}, "sites": [["C", "2a", 0.0095, 0, 0.3702], ["C", "2a", 0.0273, 0.1468, 0.4059], ["C", "2a", 0.0459, 0.9911, 0.0201], ["C", "2a", 0.0783, 0.372, 0.7999], ["C", "2a", 0.1825, 0.8243, 0.2548], ["C", "2a", 0.1877, 0.2419, 0.7479], ["C", "2a", 0.2297, 0.4269, 0.1138], ["C", "2a", 0.2669, 0.9338, 0.3443], ["C", "2a", 0.2864, 0.3557, 0.0116], ["C", "2a", 0.3839, 0.4009, 0.2185], ["C", "2a", 0.3968, 0.7455, 0.8929], ["H", "2a", 0.0862, 0.441, 0.5624], ["H", "2a", 0.1259, 0.2034, 0.3382], ["H", "2a", 0.14, 0.1559, 0.4907], ["H", "2a", 0.2048, 0.0405, 0.0687], ["H", "2a", 0.2412, 0.1631, 0.8123], ["H", "2a", 0.2249, 0.5441, 0.3205], ["H", "2a", 0.2907, 0.7352, 0.6596], ["H", "2a", 0.243, 0.6716, 0.8912], ["H", "2a", 0.3219, 0.7896, 0.1931], ["H", "2a", 0.3078, 0.8106, 0.4819], ["H", "2a", 0.3322, 0.2597, 0.6837], ["H", "2a", 0.389, 1.0074, 0.3015], ["H", "2a", 0.4603, 0.445, 0.3962], ["O", "2a", 0.0608, 0.7123, 0.3133], ["O", "2a", 0.1403, 0.4936, 0.7413], ["O", "2a", 0.2202, 0.7012, 0.5806], ["O", "2a", 0.407, 0.884, 0.4452], ["N", "2a", 0.0225, 0.5113, 0.092], ["N", "2a", 0.1054, 0.3981, 0.9253], ["N", "2a", 0.351, 0.4654, 0.3205], ["N", "2a", 0.4332, 0.8044, 0.788], ["N", "2a", 0.4756, 0.2654, 1.0025]], "relaxed_in": "r²SCAN+rVV10", "before_relaxation": {"source": "a measured one from the Crystallography Open Database", "space_group": "P2_1", "cell": {"a": 5.415, "b": 9.894, "c": 11.443, "beta": 94.97}, "sites": [["C", "2a", 0.0183, 0, 0.369], ["C", "2a", 0.0417, 0.1473, 0.4011], ["C", "2a", 0.043, 0.9896, 0.0224], ["C", "2a", 0.072, 0.3714, 0.7992], ["C", "2a", 0.1787, 0.8222, 0.2575], ["C", "2a", 0.1795, 0.2414, 0.7507], ["C", "2a", 0.2304, 0.4251, 0.1091], ["C", "2a", 0.2634, 0.9304, 0.3469], ["C", "2a", 0.2818, 0.3555, 0.0083], ["C", "2a", 0.3844, 0.3995, 0.2123], ["C", "2a", 0.4056, 0.7474, 0.8984], ["H", "2a", 0.0636, 0.4508, 0.5709], ["H", "2a", 0.1229, 0.1948, 0.341], ["H", "2a", 0.1445, 0.1563, 0.4745], ["H", "2a", 0.1773, 0.034, 0.0615], ["H", "2a", 0.2307, 0.1756, 0.8108], ["H", "2a", 0.2459, 0.526, 0.3137], ["H", "2a", 0.2672, 0.7351, 0.6571], ["H", "2a", 0.2765, 0.6854, 0.8985], ["H", "2a", 0.299, 0.7888, 0.203], ["H", "2a", 0.2991, 0.8197, 0.4848], ["H", "2a", 0.3107, 0.2575, 0.6998], ["H", "2a", 0.3685, 0.9953, 0.3096], ["H", "2a", 0.4613, 0.4455, 0.3731], ["O", "2a", 0.06, 0.7106, 0.3129], ["O", "2a", 0.1307, 0.4932, 0.7424], ["O", "2a", 0.1916, 0.7071, 0.587], ["O", "2a", 0.3964, 0.8789, 0.4485], ["N", "2a", 0.0259, 0.5091, 0.0882], ["N", "2a", 0.101, 0.3973, 0.9233], ["N", "2a", 0.3554, 0.4622, 0.3136], ["N", "2a", 0.4355, 0.805, 0.7938], ["N", "2a", 0.4656, 0.2663, 0.9978]]}}, "measured": ["Measured at an unlisted temperature: a = 5.415 Å, b = 9.894 Å, c = 11.443 Å and β = 94.97° (Roivainen et al., Acta Crystallographica C, 2006; COD 2015635). The relaxed volume is 5.2% smaller. In the measured cell, the relaxed fractional coordinates put every atom but H within 0.19 Å of its measured place, and every H within 0.27 Å. A measured place of H is often rough, above all where it was found with X-rays, which hardly see H and put it too near the atom that it is bonded to."], "notes_on_the_results": {"notes": ["DFT reaches this structure both by itself and after a learned potential has taken the relaxation's first steps. No distortion of lower symmetry was looked for, except any that an order of spins or orbitals brings, so the crystal may be unstable against one.", "Its volume ends 5% smaller than in the measured structure from which it began. The calculation leaves out thermal and zero-point expansion.", "The strongest bonds, judged by their lengths, form separate C₁₁H₁₃O₄N₅ groups, and the shortest contact between those is H–O at 1.63 Å. Between atoms other than H it is O–O at 2.59 Å.", "No moments survive from a start with parallel spins.", "The band gap is indirect, from the zone-boundary point k = (0, 0, 0.5) to the zone-boundary point k = (0.5, 0, −0.5). The least direct gap lies at Γ. Here k is in the reciprocal axes of the conventional cell."]}, "run_times": {"relaxation_and_ground_state": ["The learned potential PET-MAD, first guess at the structure, which DFT may not use (66 atoms): 38 s on 4 vCPUs (Intel Xeon).", "r²SCAN+rVV10 single point, 2 runs (66 atoms, 16 k-points, spin-polarised): 13 to 26 s each on 16 vCPUs.", "r²SCAN+rVV10 relaxation, 5 runs (66 atoms): from 9 s (16 k-points, 2 steps) to 38 s (16 k-points, 15 steps) on 16 vCPUs (AMD EPYC), summing to 2.0 min.", "r²SCAN+rVV10 single point with band energies, 2 runs (66 atoms, 16 k-points): 12 s (bands at 17 k-points) and 42 s (bands at 56 k-points) on 16 vCPUs.", "Together these used 59 vCPU-minutes."]}}